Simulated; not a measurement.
{"formula": "BaAl2H8", "space_group": "R-3m", "property": "band gap", "method": {"name": "HSE06, without phonons or spin–orbit coupling, but for the values that name the coupling", "program": "dft", "known_error": "In our tests on crystals other than halides to which it gave 4 to 6 eV, HSE06 missed 14 measured band gaps by 0.4 eV on average, nearly always too narrow, and 28 edges of absorption by as much, either way."}, "notes": ["HSE06's band edges were sought on its k-mesh, at points where the ground state's bands lie at or near their edges, and where its own levels pointed to a narrower gap. So a place that symmetry doesn't fix is usually taken from those bands, and is only rough.", "Coordinates of k are in the reciprocal axes of the conventional cell."], "values": {"band_gap_eV": 4.84, "gap_type": "indirect", "valence_top_at": "near k = (0.28, 0.36, 1)", "conduction_bottom_at": "zone-boundary point k = (0, 0, 1.5)", "least_direct_gap_eV": 5.17, "least_direct_gap_at": "zone-boundary point k = (0, 0, 1.5)", "band_gap_with_spin_orbit_eV": 4.84}, "structure": {"cell": {"a": 5.182, "c": 18.701}, "sites": [["Ba", "3a", 0, 0, 0], ["Al", "6c", 0, 0, 0.2274], ["H", "6c", 0, 0, 0.1412], ["H", "18h", 0.1677, 0.8323, 0.404]], "relaxed_in": "r²SCAN", "starting_structure": "a calculated one from the Alexandria database"}, "ground_state": {"method": "r²SCAN", "program": "dft", "energy_above_hull_meV_per_atom": 39, "band_gap_eV": 4.27, "magnetic_order": "none"}, "notes_on_the_results": {"notes": ["Spin–orbit coupling doesn't change the gap in r²SCAN on this structure, and so is taken not to change HSE06's."]}, "run_times": {"this_property": ["HSE06 single point with band energies (11 atoms, 49 k-points, bands at 6 k-points): 5 s on 16 vCPUs (AMD EPYC).", "r²SCAN+SOC single point with band energies (11 atoms, 108 k-points, with a search for the band edges over many further k-points): 9 s on 16 vCPUs (Intel Xeon).", "Together these used 3.7 vCPU-minutes.", "Of these, the runs added for a study of the band edges with spin–orbit coupling (methods run: r²SCAN+SOC) used 2.4 vCPU-minutes.", "A calculation may also rest on runs that weren't added for it."]}}